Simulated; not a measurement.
{"step": "Al(CH3CH(CH2)CH3)2(Cp)* → Al(CH3CH(CH2)CH3)2* + (Cp)*", "abbreviations": {"CH3CH(CH2)CH3": "isobutyl, C4H9", "Cp": "cyclopentadienyl, C5H5"}, "face": "Al₃Sc(111)", "about": "Part of a network of reactions for the thermal atomic layer deposition of Al3Sc on itself. The slab was cut from the crystal at rev-vdW-DF2's lattice (a = 4.094 Å), and is 7.3 Å thick, with its lowest 50% of atoms held and Al and Sc outermost. In rev-vdW-DF2 it had the lowest surface energy of 9 endings of 5 low-index faces that aren't polar, each in its smallest cell, at chemical potentials midway between those of the film's equilibria with its two neighbouring solids. In rev-vdW-DF2's tests of this slab with Cl, CO and an adatom, a finer k-mesh than the energies' moved an energy of adsorption by up to 0.03 eV (2.3%), a wider cell (where the site was the same) by 0.04 eV (2.8%), and more held layers by 0.11 eV (7.6%), where the percentages are of those energies' mean size.", "method": "Plane-wave PAW DFT in our DFT code. rev-vdW-DF2 made the structures and vibrations, from starts that learned potentials proposed, and r²SCAN+rVV10, optB88-vdW and RPBE are single points on those structures. optB88-vdW is close kin to rev-vdW-DF2, so their agreement shows little, and RPBE has no dispersion, so it binds large fragments too weakly. A star marks what is adsorbed. Each fragment is alone in its cell on a clean face, where a film that grows is crowded and rough. Energies are electronic, with no zero-point energy unless they say so. The slab is Al84Sc28, with its lowest 56 atoms held, in a cell of 2.03 nm² by 27.5 Å, with a dipole correction. Its k-mesh is 2×2 shifted for structures and 2×2 shifted for energies, which are extrapolated from a Gaussian smearing of 0.2 eV. Each energy had a search for lower electronic states. rev-vdW-DF2's also tested for a magnet, and the other methods have spin only where it found one. Wavenumbers are with the slab held still, so by the reduced mass the stretch of a bond to one of its atoms is too low, by up to about half where that atom is much the lighter. Reactants and products are each at their lowest found, and apart, from runs that aren't among those timed here. Free molecules and solids were relaxed in rev-vdW-DF2 too, in cells and meshes of their own, and each method has one cutoff for them and the slab. Atoms count as bonded within 1.22 times the sum of their covalent radii plus 0.1 Å, and hollows of different stacking aren't told apart.", "search": "The learned potential PET-MAD began 32 scans, and refined the lowest, which it also tried at 24 other places. Another learned potential climbed from 32 copies of the lowest tops. DFT tried 4 of the lowest paths, and a lower one may exist. Moves between sites and conformers are taken to be faster than the step. One calculator jumped between all these structures, which is the likely cause of any warning on its trajectory's energy.", "known_errors": ["Against 15 barriers of small molecules on Ru, Rh, Ir and NiAl, derived from measurements (three are those of functionals that match molecular beams, one of them RPBE), the mean absolute error was 0.41 eV (46% of the mean size) in rev-vdW-DF2, 0.50 (55%) in r²SCAN+rVV10, 0.35 (39%) in optB88-vdW and 0.16 (18%) in RPBE. On average rev-vdW-DF2 put the 7 from the gas 0.56 eV (77%) too low, the 5 splittings on the surface 0.29 eV (31%) too low and the 3 recombinations 0.28 eV (22%) too high. In rev-vdW-DF2, 29 differences between them of over 0.2 eV (0.87 on average) were 58% off, and 86% had the right sign. So rev-vdW-DF2 missed our pass mark (0.2 eV and 25%, with differences under 50% off and 85% right in sign). RPBE met it. Trends between faces are barely tested. No measured case had a halogen, a precursor or a large ligand, or was on Mo or a silicide.", "In all 26 whole reactions that were checked against tabulated enthalpies (of metal halides, carbonyls and RuO₄), all four methods put the way from the gaseous precursor to the film too far uphill, by a mean 1.6 to 1.9 eV a molecule (47% to 57% of the mean size). Their spread doesn't show this error, and how it's shared among the steps is unknown.", "A random 162 steps were searched again on PET-MAD alone, about three times as hard and from another seed. In rev-vdW-DF2 its top was over 0.1 eV lower (about 14% of a typical barrier) in 24, and that much higher in 11. Only 10 of the lower ones were converged saddles that lead to the products, and those were at most 0.5 eV lower.", "As a test of the program alone, VASP made r²SCAN+rVV10 single points on the same structures for 1099 steps of smaller fragments without spin. Its barriers differed from our DFT code's by a mean 0.004 eV (0.6% of their mean size), and by at most 0.03."], "outcome": "The top is a saddle that was converged on DFT's forces, with a negative curvature along its mode. DFT relaxations from its two sides gave the structures before and after it. Those could stop at 0.05 eV/Å, so either may be a shelf and no true minimum.", "top_above_the_reactants_eV": {"rev-vdW-DF2": 0.04, "r²SCAN+rVV10": 0.06, "optB88-vdW": 0.06, "RPBE": 0.02, "range": "0.04 eV, of values near zero (0.02 eV without RPBE)"}, "top_above_the_free_molecule_eV": {"rev-vdW-DF2": -1.54, "r²SCAN+rVV10": -1.53, "optB88-vdW": -1.61, "RPBE": 0.43, "range": "2.04 eV, 160% of their mean size (0.08 eV without RPBE)", "signs": "differ, but only by RPBE's"}, "reaction_energy_eV": {"rev-vdW-DF2": -1.2, "r²SCAN+rVV10": -1.2, "optB88-vdW": -1.14, "RPBE": -1.3, "range": "0.16 eV, 13% of their mean size (0.06 eV without RPBE)", "signs": "agree"}, "rates": {"about": "By transition-state theory, at kT/h over the highest in free energy of the top and the two sides, with no tunnelling, diffusion or count of equivalent paths. Where two fragments meet, a constant is per site, and is to be multiplied by both coverages. The adsorbate's atoms vibrate harmonically on a rigid slab, with imaginary modes and those under 50 cm⁻¹ raised to that, which understates the entropy of what is loosely bound.", "°C": [200, 300, 400], "forward": {"rev-vdW-DF2_zero_point_change_to_the_top_eV": -0.01, "rev-vdW-DF2_prefactor_over_the_top_at_300_°C_per_s": "6.6e+12", "log10_rate_constant_per_s": {"rev-vdW-DF2": [12.5, 12.6, 12.6], "r²SCAN+rVV10": [12.3, 12.5, 12.5], "optB88-vdW": [12.3, 12.4, 12.5], "RPBE": [12.7, 12.7, 12.8], "range": [0.4, 0.3, 0.3], "range_without_RPBE": [0.2, 0.2, 0.1]}}, "backward": {"rev-vdW-DF2_zero_point_change_to_the_top_eV": -0.04, "rev-vdW-DF2_prefactor_over_the_top_at_300_°C_per_s": "2.4e+12", "log10_rate_constant_per_s": {"rev-vdW-DF2": [-0.5, 1.8, 3.4], "r²SCAN+rVV10": [-0.6, 1.7, 3.3], "optB88-vdW": [-0.1, 2.1, 3.7], "RPBE": [-1.4, 1.1, 2.8], "range": [1.3, 1.0, 0.9], "range_without_RPBE": [0.5, 0.4, 0.4]}}, "from_the_gas": {"about": "Of an ideal gas that is trapped at every collision, and then either leaves or takes this step, on 15 sites a nm².", "collisions_per_site_and_s_at_10_Pa": [5600.0, 5100.0, 4700.0], "log10_chance_per_collision": {"rev-vdW-DF2": [0.0, 0.0, 0.0], "r²SCAN+rVV10": [0.0, 0.0, 0.0], "optB88-vdW": [0.0, 0.0, 0.0], "RPBE": [-11.4, -10.5, -9.9], "range": [11.4, 10.5, 9.9], "range_without_RPBE": [0.0, 0.0, 0.0]}}}, "in_rev-vdW-DF2": {"apart": {"Al(CH3CH(CH2)CH3)2(Cp)*": "Al to 2 Al and 1 Sc; C to 1 Sc (×2); H to 1 Sc", "Al(CH3CH(CH2)CH3)2*": "Al to 2 Al and 1 Sc; C to 1 Sc; H to 1 Sc", "(Cp)*": "C to 1 Sc (×5)"}, "along_the_path": {"before": {"eV_against_the_top_on_the_structures_mesh": -0.04, "parting_Al1–C34_Å": 2.2, "bonded": "Al to 2 Al and 1 Sc; C to 1 Sc (×2); H to 1 Sc"}, "top": {"eV_against_the_top_on_the_structures_mesh": 0.0, "parting_Al1–C34_Å": 2.6, "bonded": "Al to 2 Al and 1 Sc; C to 1 Sc (×2); H to 1 Sc"}, "after": {"eV_against_the_top_on_the_structures_mesh": -1.08, "parting_Al1–C34_Å": 4.82, "bonded": "Al to 2 Al and 1 Sc; C to 1 Sc (×6); H to 1 Sc"}}, "at_the_top": {"bonds_to_the_slab_Å": {"Al1–Al(s)": [2.75, 2.88], "Al1–Sc(s)": [2.92], "C2–Sc(s)": [2.77], "H3–Sc(s)": [2.21], "C28–Sc(s)": [2.47]}, "own_bonds_Å": {"Al1–C2": 2.04, "C2–C5": 1.55, "C5–C7": 1.53, "C5–C11": 1.53, "Al1–C15": 2.01, "C15–C18": 1.54, "C18–C20": 1.54, "C18–C24": 1.53, "C28–C30": 1.45, "C30–C32": 1.42, "C32–C34": 1.41, "C28–C36": 1.4, "C34–C36": 1.44}, "bader_charge_e": -0.78, "bader_charges_e": {"Al1": 1.44, "C2": -0.7, "C5": 0.09, "C7": 0.01, "C11": 0.02, "C15": -0.65, "C18": 0.1, "C20": 0.03, "C24": -0.02, "C28": -0.23, "C30": -0.26, "C32": -0.05, "C34": -0.22, "C36": -0.08}, "work_function_eV": {"clean": 4.43, "with_it": 4.09}, "d_band_centre_of_the_bonded_atoms_when_clean_eV": 1.96, "largest_move_of_a_slab_atom_Å": 0.19, "wavenumbers_cm-1": "41i 37 43 54 59 73 77 81 89 98 107 117 135 142 149 163 197 216 219 236 236 270 274 322 345 370 380 404 415 557 569 581 589 613 630 695 726 748 799 801 810 823 837 868 897 917 923 924 942 946 966 993 1003 1007 1029 1037 1054 1062 1102 1141 1144 1162 1172 1192 1223 1234 1289 1291 1300 1308 1320 1322 1341 1345 1349 1357 1366 1383 1391 1412 1422 1423 1432 1433 1444 1445 1449 1450 2675 2789 2866 2888 2899 2905 2912 2915 2921 2928 2932 2975 2984 2991 2997 2998 3001 3002 3016 3051 3063 3122 3129", "structure_Å": "Al1 0.00 0.00 2.20; C2 -1.13 1.63 2.68; H3 -1.42 2.40 1.92; H4 -2.11 1.18 2.93; C5 -0.65 2.47 3.90; H6 -0.46 1.77 4.73; C7 0.63 3.25 3.62; H8 0.96 3.80 4.51; H9 1.46 2.60 3.30; H10 0.46 3.99 2.82; C11 -1.77 3.42 4.35; H12 -2.00 4.15 3.54; H13 -2.69 2.88 4.58; H14 -1.47 3.99 5.24; C15 1.44 -0.28 3.57; H16 2.24 0.43 3.27; H17 0.99 0.17 4.48; C18 2.12 -1.59 4.00; H19 1.34 -2.36 4.18; C20 2.88 -1.41 5.32; H21 2.21 -1.06 6.12; H22 3.67 -0.65 5.20; H23 3.35 -2.35 5.65; C24 3.08 -2.14 2.94; H25 3.58 -3.06 3.28; H26 2.52 -2.39 2.02; H27 3.87 -1.39 2.71; C28 -2.30 -3.77 2.42; H29 -2.35 -4.86 2.27; C30 -3.44 -2.88 2.41; H31 -4.49 -3.21 2.37; C32 -3.02 -1.65 2.97; H33 -3.66 -0.79 3.16; C34 -1.64 -1.74 3.24; H35 -1.10 -1.07 3.93; C36 -1.20 -3.06 2.91; H37 -0.21 -3.47 3.07; Sc(s) -0.76 1.68 -0.07; Al(s) -1.30 -1.14 -0.11; Al(s) 1.46 -0.18 -0.12; Sc(s) -1.87 -4.00 0.00"}}, "notes": ["Whatever has over nine atoms other than H is in a wider cell than the rest. Each energy is taken against its own cell's clean slab.", "In RPBE the reactant lies above the free molecule at this structure, so that method's rates here mean little.", "No barrier was sought between the gas and its adsorbed state."], "run_times": ["a search for a fragment's poses with the learned potential PET-MAD (149 atoms): 2,561 s on 16 vCPUs (Intel Xeon).", "a search for a step's saddles with the learned potential PET-MAD (149 atoms): 1,181 s on 16 vCPUs (AMD EPYC).", "rev-vdW-DF2 search for a saddle and its ends in our DFT code, with the learned potential PET-MAD choosing the steps, 2 runs (149 atoms): 444 to 2,682 s each on 16 vCPUs (Intel Xeon).", "rev-vdW-DF2 relaxation of a slab in our DFT code (112 atoms): 53 s on 16 vCPUs (AMD EPYC).", "rev-vdW-DF2 single point on a slab in our DFT code, with a search for lower electronic states, 3 runs (112 to 149 atoms): 47 to 405 s each on 16 vCPUs (AMD EPYC).", "r²SCAN+rVV10 single point on a slab in our DFT code, with a search for lower electronic states, 2 runs (112 to 149 atoms): 153 to 232 s each on 16 vCPUs (AMD EPYC, Intel Xeon).", "optB88-vdW single point on a slab in our DFT code, with a search for lower electronic states, 2 runs (112 to 149 atoms): 37 to 42 s each on 16 vCPUs (AMD EPYC).", "RPBE single point on a slab in our DFT code, with a search for lower electronic states, 2 runs (112 to 149 atoms): 35 to 37 s each on 16 vCPUs (AMD EPYC).", "searches for saddles and their ends with a learned potential, and not DFT (149 atoms): 12 s on one shared H100.", "rev-vdW-DF2 force constants of an adsorbate by finite differences in our DFT code, 7 runs (149 atoms): 757 to 2,882 s each on 16 vCPUs (AMD EPYC, Intel Xeon)."]}